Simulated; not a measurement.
{"compound": "Ho(C5H4SiMe3)3", "formula": "C24H39HoSi3", "g_per_mol": 576.8, "ligands_with_charges_guessed_from_their_bond_lengths": {"C5H4SiMe3": "C[Si](C)(C)c1cc[cH-]c1, bound by 5 C"}, "crystal": "The start is a measured structure (at 143 K, Matthew R. MacDonald et al., 2012, doi:10.1021/ja303357w; COD 4117969). As it's used here, it's in Pbca and is made of molecules, with 8 C24H39HoSi3 in a primitive cell.", "method": "Plane-wave PAW DFT in VASP 6.6.1, at 520 eV, without spin–orbit coupling. rev-vdW-DF2 relaxed the crystal, with its cell and in its starting symmetry unless a mode at Γ proved clearly unstable, and the free molecule. r²SCAN-D4, r²SCAN+rVV10 and, in all but the dearest crystals, PBE0-D4 are single points on those structures. The compound is taken to stay this crystal and to evaporate whole: melting, other crystal forms, the loss of a ligand and decomposition weren't calculated, so a value doesn't show that it can be sublimed. Each molecule is in a cube that keeps it over 9 Å from its images, with a dipole correction. The crystal's k-mesh is 2×1×1 for its energies, in a primitive cell of 8.1×22.0×28.6 Å, and repeats over at least 10.5 Å for its relaxation. PBE0's exact exchange is cut off at 7 Å in both phases. No larger or smaller molecule was tried in the vapour. Its vibrations weren't calculated, so it has no vapour pressure, and the crystal's stability is untested.", "known_errors": ["In a check against measurements, rev-vdW-DF2 met our marks for enthalpies and temperatures, but missed our mark for changes between like compounds. They're mostly halides, carbonyls, cyclopentadienyls and β-diketonates, with no amide or alkoxide. Some vibrations, single points and gases' shapes were redone after its first scores.", "On 69 measured crystals the enthalpy's mean error was 13% in rev-vdW-DF2, 13% in r²SCAN-D4, 19% in r²SCAN+rVV10 and 11% in PBE0-D4, with biases of +8%, +3%, +17% and +3%. Part of that is the measurements', as two of one compound differ by 13% on average, in the 39 that have several. In rev-vdW-DF2 the change between 92 like pairs was off by 14 kJ/mol (81% of its mean size), with the right sign in 40 of the 53 changes of 10 kJ/mol or more.", "On 29, the kelvins at which a measured pressure is reached were off by 8%, 12%, 8% and 12%, in that order of methods, and the pressures by a mean 1.0, 1.6, 1.0 and 1.7 powers of ten. For the 16 metal-organics, hypothetical packings included, log10 of the calculated pressure over the measured one averaged +1.2, +1.9, +0.1 and +2.4, and 9 M(acac)3's entropies of sublimation were 12 to 20% too high, which r²SCAN+rVV10's high enthalpies offset.", "Hypothetical packings were off by 24% in 25 enthalpies and 15% in 6 temperatures, in rev-vdW-DF2. The worst temperature, ZrBr4's, was off by -44%.", "A second DFT program, our DFT code, repeated 44 early crystals' static energies on the same structures. It differed by a mean 1.5% in r²SCAN+rVV10, but was always lower in rev-vdW-DF2: by 4 to 7% for compounds with carbon, and by up to 18% for halides.", "In small crystals, 680 eV (six tested) or finer grids (five) moved the static energies by 0.6% at most. Another 3 Å on the least vacuum and the mesh's least repeat (eleven) moved them by up to 0.3%, or 2% in SbI3. A larger cell for the vibrations moved six crystals' entropies by up to 1.6%, and their lowest optical modes by up to 7%, but in 39 whose first cell had forces of over 0.04 eV/Å it moved the entropy by up to 6%, and in 17 of those a low mode by 10 to 58%. ", "For a random 30 early molecules of over 35 atoms, a longer search of the gas's shapes, from another seed, gained at most 0.6 kJ/mol (0.3% of the static energy). "], "spin": {"net_unpaired_electrons": "0", "about": "No other spin of the crystal's own molecule was calculated. The 4f shell of Ho is held in the core, and isn't counted."}, "sublimation": [{"change": "Ho(C5H4SiMe3)3, crystal → Ho(C5H4SiMe3)3, gas", "static_energy_kJ_per_mol": {"rev-vdW-DF2": 156.7, "r²SCAN-D4": 132.5, "r²SCAN+rVV10": 154.9, "PBE0-D4": 132.9, "range": "24.2 kJ/mol, 17% of their mean size"}, "enthalpy_at_298_K_kJ_per_mol_guessed_as_2RT_less": {"rev-vdW-DF2": 151.7, "r²SCAN-D4": 127.5, "r²SCAN+rVV10": 149.9, "PBE0-D4": 127.9, "range": "24.2 kJ/mol, 17% of their mean size"}}], "parts_of_the_first_static_energy_kJ_per_mol": {"parting_the_rigid_molecules_in_rev-vdW-DF2": 165.2, "their_relaxing_in_the_gas_in_rev-vdW-DF2": -8.6, "the_D4_term_of_r²SCAN-D4": 96.7, "the_D4_term_of_PBE0-D4": 154.9}, "in_rev-vdW-DF2": {"mean_bonds_Å": {"measured": {"Ho–C": 2.679}, "relaxed_crystal": {"Ho–C": 2.676}, "gas": {"Ho–C": 2.676}}, "crystal": {"density_g_per_cm3": 1.495, "short_contacts_between_molecules_Å": {"C···H": 2.69, "H···H": 2.18, "C···C": 3.47}, "space_group": "Pbca", "hall_symbol": "-P 2ac 2ab", "cell_Å_and_degrees": [8.129, 22.008, 28.64, 90.0, 90.0, 90.0], "fractional_sites": "Ho 0.0725 0.2681 0.1246; Si 0.2173 0.3998 0.0272; Si 0.2356 0.1134 0.1799; Si 0.7669 0.4106 0.1488; C 0.2309 0.4574 0.0757; C 0.4072 0.4100 0.9900; C 0.0324 0.4114 0.9887; C 0.4339 0.0972 0.1485; C 0.2398 0.0730 0.2380; C 0.0567 0.0832 0.1450; C 0.5727 0.4171 0.1843; C 0.9403 0.4347 0.1885; C 0.7533 0.4626 0.0968; C 0.2086 0.2154 0.0505; C 0.3432 0.2330 0.0794; C 0.2369 0.3000 0.2012; C 0.0765 0.2839 0.2171; C 0.7672 0.2251 0.1267; C 0.7938 0.2456 0.0801; C 0.1371 0.2689 0.0320; C 0.3501 0.2969 0.0800; C 0.3162 0.2463 0.1861; C 0.0565 0.2210 0.2104; C 0.7590 0.2768 0.1560; C 0.8053 0.3095 0.0811; C 0.2212 0.3205 0.0506; C 0.2041 0.1965 0.1901; C 0.7870 0.3301 0.1284; H 0.1242 0.4562 0.0994; H 0.2410 0.5040 0.0617; H 0.3420 0.4488 0.0969; H 0.4014 0.3810 0.9587; H 0.4202 0.4575 0.9782; H 0.5187 0.3974 0.0097; H 0.0239 0.3736 0.9634; H 0.0449 0.4539 0.9686; H 0.9150 0.4134 0.0078; H 0.4598 0.0481 0.1495; H 0.5383 0.1209 0.1650; H 0.4292 0.1104 0.1115; H 0.1260 0.0814 0.2579; H 0.3439 0.0886 0.2596; H 0.2526 0.0234 0.2333; H 0.0660 0.0336 0.1406; H 0.0523 0.1034 0.1098; H 0.9383 0.0928 0.1624; H 0.4626 0.4085 0.1628; H 0.5607 0.4624 0.2003; H 0.5747 0.3831 0.2126; H 0.9344 0.4094 0.2216; H 0.9280 0.4832 0.1973; H 0.0639 0.4275 0.1735; H 0.8637 0.4601 0.0746; H 0.7389 0.5102 0.1080; H 0.6463 0.4509 0.0748; H 0.1718 0.1689 0.0423; H 0.4266 0.2030 0.0979; H 0.2906 0.3454 0.2020; H 0.9848 0.3143 0.2318; H 0.7515 0.1780 0.1376; H 0.8008 0.2173 0.0489; H 0.0340 0.2702 0.0077; H 0.4426 0.3236 0.0985; H 0.4412 0.2439 0.1725; H 0.9461 0.1953 0.2194; H 0.7383 0.2759 0.1936; H 0.8241 0.3384 0.0507"}, "gas": {"Ho(C5H4SiMe3)3": {"search": "The learned potential OrbMol-v2 relaxed 32 shaken starts, with any groups turned, and no other isomer tried. DFT relaxed the shape that it has in the crystal's start, and the potential's lowest. The second ended lower, by 0.3 kJ/mol.", "ligand_atoms_at_bonding_distance": "Ho has 15 C", "dipole_D": 0.3, "structure_Å": "Ho -0.253 -0.123 -0.216; Si 3.201 1.644 -1.047; Si -2.309 -3.388 -1.256; Si 0.319 2.275 3.224; C 3.520 0.886 0.654; C 4.686 1.276 -2.142; C 2.955 3.505 -0.931; C -3.487 -4.440 -0.233; C -3.315 -2.026 -2.093; C -1.480 -4.452 -2.568; C -0.889 3.057 4.440; C 1.189 0.855 4.108; C 1.581 3.574 2.713; C -0.369 0.529 -2.814; C 0.294 -0.732 -2.748; C 1.035 -2.197 0.868; C 0.008 -1.837 1.791; C -2.545 0.932 0.607; C -1.927 1.925 -0.208; C 0.491 1.498 -2.252; C 1.544 -0.529 -2.127; C 0.414 -2.743 -0.277; C -1.231 -2.145 1.193; C -1.800 0.831 1.803; C -0.792 2.400 0.483; C 1.677 0.857 -1.784; C -1.004 -2.685 -0.116; C -0.683 1.717 1.742; H 4.356 1.382 1.174; H 3.777 -0.182 0.555; H 2.637 0.956 1.311; H 4.547 1.699 -3.149; H 5.611 1.702 -1.718; H 4.837 0.190 -2.255; H 2.811 3.937 -1.934; H 3.838 3.990 -0.483; H 2.083 3.776 -0.318; H -4.274 -4.885 -0.862; H -3.983 -3.839 0.546; H -2.949 -5.257 0.272; H -2.690 -1.383 -2.734; H -3.812 -1.381 -1.351; H -4.103 -2.463 -2.729; H -2.234 -4.903 -3.233; H -0.907 -5.272 -2.105; H -0.786 -3.876 -3.200; H -0.369 3.431 5.337; H -1.648 2.329 4.767; H -1.419 3.903 3.974; H 1.904 0.321 3.462; H 0.465 0.119 4.493; H 1.749 1.243 4.975; H 1.095 4.423 2.204; H 2.358 3.178 2.044; H 2.086 3.973 3.608; H -1.347 0.716 -3.258; H -0.092 -1.675 -3.130; H 2.108 -2.114 1.042; H 0.161 -1.419 2.783; H -3.456 0.383 0.368; H -2.274 2.255 -1.185; H 0.269 2.560 -2.160; H 2.291 -1.298 -1.937; H 0.930 -3.121 -1.156; H -2.209 -2.003 1.651; H -2.033 0.171 2.638; H -0.118 3.180 0.133"}}}, "run_times": ["r²SCAN single point on a molecule, to choose its spin, in VASP (67 atoms): 76 s on 32 vCPUs (AMD EPYC).", "rev-vdW-DF2 relaxation of a crystal and its cell in VASP, 3 runs (536 atoms): 7,118 to 17,767 s each on 32 vCPUs (AMD EPYC, Intel Xeon).", "single points on a crystal, up to r²SCAN+rVV10, in VASP (536 atoms): 7,455 s on 32 vCPUs (Intel Xeon).", "single points on a crystal, up to PBE0, in VASP (536 atoms): 47,297 s on 32 vCPUs (AMD EPYC).", "rev-vdW-DF2 single point on a molecule in its crystal's shape, in VASP (67 atoms): 189 s on 32 vCPUs (AMD EPYC).", "a search of a molecule's shapes, with the learned potential OrbMol-v2 (67 atoms): 251 s on 8 vCPUs (Intel Xeon).", "rev-vdW-DF2 relaxation of a molecule in VASP, 2 runs (67 atoms): 991 to 1,930 s each on 32 vCPUs (AMD EPYC).", "single points on a molecule, up to r²SCAN+rVV10, in VASP (67 atoms): 904 s on 32 vCPUs (AMD EPYC).", "single points on a molecule, up to PBE0, in VASP (67 atoms): 725 s on 32 vCPUs (AMD EPYC)."]}